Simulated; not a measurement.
{"formula": "CoPdIn2", "space_group": "P4/mmm", "property": "plasma frequency and Fermi velocity", "method": {"name": "r²SCAN", "program": "The DFT code and BoltzTraP2 26.3.1", "known_error": "In our tests on 28 metals, its plasma frequencies missed the measured ones by 13% in the median and were mostly too high, most of all in the magnets Fe and FeSn, at 1.7 and 2.6 times the measured."}, "notes": ["BoltzTraP2 interpolated the bands from 288 irreducible k-points. The sums over the Fermi surface are at 300 K, without spin–orbit coupling. The plasma frequency is Drude's, unscreened. All electrons are taken to have one mean free path λ, which isn't calculated. Correlations that make electrons heavier are left out.", "These are the figures of the magnetic order that is given, and can change much with that order.", "The remaining notes are on the crystal's structure and ground state.", "r²SCAN puts the magnetic metals Cr, Fe and Co too low in energy beside many of their compounds, so one that has been made can seem unstable, most of all where that element is among its competing phases.", "r²SCAN can give a metal moments that are too large, or that the real one lacks, and can choose the wrong order."], "values": {"plasma_frequency_eV": 6.17, "rms_fermi_velocity_1e5_m_per_s": 8.08, "resistivity_times_mean_free_path_1e-16_ohm_m2": 11.8, "lowest_plasma_frequency_eV": 5.36, "highest_plasma_frequency_eV": 6.53, "resistivity_times_mean_free_path_along_best_axis_1e-16_ohm_m2": 9.93, "resistivity_times_mean_free_path_along_worst_axis_1e-16_ohm_m2": 18.8, "spin_polarisation_of_current_percent": 51}, "structure": {"cell": {"a": 3.2, "c": 6.413}, "sites": [["Co", "1a", 0, 0, 0], ["Pd", "1b", 0, 0, 0.5], ["In", "2h", 0.5, 0.5, 0.2367]], "relaxed_in": "r²SCAN", "starting_structure": "a calculated one from the Alexandria database"}, "ground_state": {"method": "r²SCAN", "program": "dft", "energy_above_hull_meV_per_atom": 164, "magnetic_order": "ferromagnetic"}, "notes_on_the_results": {"notes": ["The plasma frequency is 6.53 eV in the ab plane and 5.36 along c, with a root mean square of 6.17.", "The resistivity times λ is 9.93 × 10⁻¹⁶ Ω m² in the ab plane and 18.8 along c, with a harmonic mean of 11.8.", "The mean plasma frequency is 5.36 eV for the majority spin and 3.04 eV for the minority spin, which add in squares. In these sums the two spins have 0.14 and 0.23 states per eV and atom, with root-mean-square velocities of 11.4 and 5.08 × 10⁵ m/s. With one relaxation time, the current's spin polarisation is 51%, in favour of the majority spin."]}, "run_times": {"this_property": ["r²SCAN single point with band energies, 3 runs (4 atoms, 3,456 k-points, spin-polarised): from 9 s (bands at 320 k-points) to 29 s (bands at 288 k-points) on 16 vCPUs, summing to 55 s.", "BoltzTraP2, band interpolation and Boltzmann transport, 2 runs (4 atoms): 14 s (7 bands, 108 irreducible k-points) and 17 s (9 bands, 288 irreducible k-points) on 4 vCPUs (AMD EPYC).", "Together these used 17 vCPU-minutes."]}}